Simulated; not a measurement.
{"formula": "AuSnP2", "space_group": "C2/m", "property": "relaxed structure and formation energy", "method": {"name": "r²SCAN", "program": "dft", "known_error": "On compounds other than oxides and halides in our tests, it missed measured formation enthalpies by 0.06 eV per atom and volumes by 1.6% on average. Its competing phases and elements may have used any of our builds. Put on one zero, their energies agreed within 0.13 meV per atom in nine of ten, but about one magnetic run in fifty ended in another state."}, "notes": ["A learned potential took the relaxation's first steps, and DFT finished it. No distortion of lower symmetry was looked for, except any that an order of spins or orbitals brings, so the crystal may be unstable against one.", "The values with spin–orbit coupling rest on a further run, with no atom moved. All the others leave it out.", "The hull is built from a list of measured and predicted phases of these elements, in the same method. Most of those were relaxed by a learned potential and then loosely by DFT, which in a few left the potential's cell as it was.", "In our tests the cohesive energies of 22 transition metals missed by 0.4 eV per atom on average, and a compound carries its elements' errors in proportion.", "The states at the Fermi level are averaged over about 0.1 eV.", "The formation energy is relative to fcc Au, grey Sn and black P (measured enthalpies usually start from red P or else from white P, which lies higher).", "Our list of phases has no other structure of this formula, so none was compared.", "r²SCAN puts grey tin, the reference for Sn, about 0.1 eV per atom too far below white tin, the metal (against the real difference in Mehl et al., arXiv:2010.07168). So a metal's formation energy can be about 0.1 eV too high for each Sn atom, as our fit to measured intermetallics also finds, with a wide scatter. That changes its energy above the hull only where elemental Sn is a competing phase."], "structure": {"cell": {"a": 11.069, "b": 3.315, "c": 4.892, "beta": 111.22}, "sites": [["Au", "2a", 0, 0, 0], ["Sn", "2d", 0, 0.5, 0.5], ["P", "4i", 0.2336, 0, 0.1336]], "relaxed_in": "r²SCAN", "before_relaxation": {"source": "a calculated one from the Alexandria database", "space_group": "C2/m", "cell": {"a": 11.163, "b": 3.318, "c": 4.984, "beta": 111.35}, "sites": [["Au", "2a", 0, 0, 0], ["Sn", "2d", 0, 0.5, 0.5], ["P", "4i", 0.234, 0, 0.1323]]}}, "values": {"formation_energy_eV_per_atom": -0.092, "energy_above_hull_meV_per_atom": 30, "cohesive_energy_eV_per_atom": 3.46, "band_gap_eV": 0.0, "states_at_fermi_level_per_eV_per_atom": 0.24, "unenhanced_sommerfeld_coefficient_mJ_per_K2_per_mol_of_atoms": 0.57, "density_g_per_cm3": 7.5, "volume_Å3_per_atom": 20.92, "magnetic_order": "none", "formation_energy_with_spin_orbit_eV_per_atom": -0.098, "band_gap_with_spin_orbit_eV": 0.0, "states_at_fermi_level_with_spin_orbit_per_eV_per_atom": 0.24, "dimensions_of_bonding": 3, "is_polar": false, "nearest_neighbours_Å": {"P–P": 2.22, "Au–P": 2.43, "Sn–P": 2.84}, "neighbours": {"Au": "2 P at 2.43 Å (180° apart) and 4 Sn at 2.95 Å", "Sn": "2 P at 2.84 Å, 4 Au at 2.95 Å and 2 Sn at 3.31 Å", "P": "2 P at 2.22 Å, 1 Au at 2.43 Å and 1 Sn at 2.84 Å"}, "shortest_distances_of_other_pairs_Å": {"Au–Au": 3.31}, "lowest_mixture_of_other_formulas": [{"formula": "Au3SnP7", "space_group": "P2_1/m", "share_of_atoms": 0.655, "formation_energy_eV_per_atom": -0.14, "structure_is_from": "the Materials Project"}, {"formula": "Au2Sn3", "space_group": "Pnma", "share_of_atoms": 0.179, "formation_energy_eV_per_atom": -0.115, "structure_is_from": "our own calculations"}, {"formula": "SnP", "space_group": "P-3", "share_of_atoms": 0.167, "formation_energy_eV_per_atom": -0.053, "structure_is_from": "our own calculations"}], "energy_above_that_mixture_meV_per_atom": 30}, "notes_on_the_results": {"notes": ["The relaxed crystal is itself among the listed phases, one from Alexandria.", "No moments survive from a start with parallel spins."]}, "run_times": {"relaxation_and_ground_state": ["The learned potential PET-MAD, first guess at the structure, which DFT may not use (4 atoms): 10 s on 4 vCPUs (AMD EPYC).", "r²SCAN single point, 3 runs (4 atoms): from 7 s (432 k-points, light settings) to 15 s (432 k-points, spin-polarised, light settings) on 4 vCPUs (AMD EPYC), summing to 31 s.", "r²SCAN relaxation, 2 runs (4 atoms): 8 s (480 k-points, 7 steps) and 25 s (2,880 k-points, 6 steps) on 16 vCPUs (AMD EPYC).", "r²SCAN single point with band energies (4 atoms, 512 k-points, bands at 761 k-points): 8 s on 16 vCPUs (AMD EPYC).", "r²SCAN single point with density of states (4 atoms, 1,944 k-points): 11 s on 16 vCPUs (AMD EPYC).", "r²SCAN+SOC single point with density of states (4 atoms, 1,944 k-points): 31 s on 16 vCPUs (AMD EPYC).", "Together these used 25 vCPU-minutes."]}}